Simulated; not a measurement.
{"material": "amorphous Hf₅₇Si₂₄Mg₁₉ oxide", "nominal_atomic_percent": {"Hf": 20.28, "Mg": 6.76, "O": 64.41, "Si": 8.54}, "how_its_cells_were_made": "The learned potential PET-MAD-S 1.6 cooled 6 melts of about 99 atoms (starting temperature 4100 to 4400 K) at 90 to 96 K/ps, with its pressure corrected to DFT's, to 45% of their starting temperature, and then to 300 K in a few ps. VASP, in r²SCAN+rVV10 without spin, then relaxed each glass's atoms and volume at 0 K. Springs kept the hot anions from pairing. So fast a quench leaves more disorder than a real glass has, and the composition may really crystallise or unmix.", "cell": "Number 1 of 6. One cell's values scatter about the glass's.", "atoms_in_the_cell": {"Hf": 20, "Mg": 7, "O": 63, "Si": 8}, "structure": {"method": "A learned potential's quench, last relaxed in r²SCAN+rVV10 by our DFT code.", "cubic_cell_side_angstrom": 10.671, "positions_angstrom": {"Hf": [[4.27, 0.17, 5.26], [6.64, 0.62, 9.31], [4.53, 4.07, 8.99], [3.63, 8.42, 2.57], [0.2, 6.18, 7.75], [9.35, 5.75, 0.61], [0.22, 10.07, 8.57], [10.48, 3.79, 3.48], [0.45, 7.56, 3.36], [10.59, 2.45, 8.32], [7.64, 1.75, 6.27], [5.87, 5.72, 1.12], [3.27, 6.38, 6.21], [10.09, 1.82, 0.85], [2.75, 5.28, 2.88], [7.63, 7.35, 3.63], [5.46, 2.54, 2.6], [2.35, 6.57, 10.09], [2.96, 3.11, 5.8], [2.18, 1.71, 3.02]], "Mg": [[2.43, 2.91, 0.32], [8.35, 4.51, 7.83], [9.58, 8.82, 0.36], [0.12, 0.47, 5.1], [5.0, 8.99, 10.6], [3.69, 9.27, 8.14], [7.29, 10.35, 4.33]], "O": [[8.26, 4.47, 9.91], [1.85, 3.6, 2.2], [1.26, 3.0, 4.74], [7.11, 3.9, 6.4], [0.7, 5.58, 3.28], [7.26, 0.31, 7.55], [10.22, 0.85, 9.68], [2.28, 0.01, 8.49], [5.01, 9.56, 6.66], [0.91, 9.18, 10.46], [1.53, 9.14, 2.39], [6.8, 8.18, 8.05], [10.4, 4.35, 7.5], [9.11, 9.08, 9.04], [0.25, 6.23, 9.86], [8.09, 1.87, 0.02], [3.1, 4.72, 10.25], [8.96, 4.27, 4.62], [6.84, 9.92, 0.24], [8.81, 0.81, 5.03], [2.81, 7.2, 3.96], [7.69, 6.05, 1.93], [2.22, 6.19, 8.02], [6.2, 2.74, 9.26], [6.44, 3.61, 1.05], [3.98, 2.28, 4.22], [0.54, 2.99, 10.21], [9.16, 10.56, 1.32], [3.16, 4.88, 4.84], [10.67, 1.79, 2.9], [2.23, 0.54, 4.69], [3.76, 1.93, 1.7], [4.59, 9.66, 3.71], [8.66, 2.52, 7.89], [5.2, 7.59, 1.57], [4.94, 10.45, 9.22], [5.65, 5.45, 9.85], [9.66, 3.91, 1.57], [6.67, 3.31, 3.94], [6.75, 5.87, 4.58], [1.43, 0.82, 1.1], [1.86, 2.52, 7.54], [6.08, 0.95, 5.17], [0.01, 0.7, 7.11], [3.55, 2.28, 9.45], [8.16, 7.2, 10.3], [8.82, 6.54, 7.85], [0.33, 8.36, 7.47], [2.72, 8.51, 6.45], [4.62, 4.7, 2.33], [6.74, 0.94, 2.34], [5.09, 7.01, 6.46], [0.51, 9.13, 4.88], [7.01, 8.55, 5.29], [3.68, 7.88, 9.54], [7.53, 9.2, 2.73], [1.03, 6.69, 5.79], [3.97, 1.5, 6.92], [3.4, 9.68, 0.92], [10.09, 7.38, 1.61], [3.94, 4.44, 7.15], [9.39, 7.29, 4.24], [2.56, 6.73, 1.44]], "Si": [[6.05, 8.32, 6.58], [7.56, 10.41, 1.62], [8.19, 7.75, 8.76], [1.17, 8.31, 6.08], [7.34, 4.42, 4.87], [7.32, 3.25, 10.4], [1.79, 9.91, 0.94], [2.95, 1.46, 8.2]]}}, "density": {"method": "The volume that VASP's r²SCAN+rVV10 gave after the learned potential's quench.", "known_error": "It was 4% from the measured density (root mean square) in 45 oxide glasses and dense films.", "g_per_cm3": 6.8}, "thermal_conductivity": {"method": "Calculated by the harmonic theory of Allen and Feldman, in r²SCAN+rVV10 without spin, by our plane-wave PAW DFT code. That relaxed the cell's atoms again at its volume, to 0.003 eV/Å, and found its force constants by perturbation theory, at 500 eV and Γ. They were interpolated to 4×4×4 wavevectors, with the long-ranged forces of the Born charges. A mode's diffusivity sums its couplings to the others by the heat flux, and we gave that sum's delta function a Gaussian's standard deviation of 1.2 meV, which is four spacings of the lower half of the modes. The modes have Bose–Einstein statistics, and the structure is frozen at every temperature. Anharmonicity, the long free paths of sound waves, any electrons' heat and a film's interfaces are left out.", "known_error": "It usually reads low, and it failed its check on films. For about 55 bulk oxide glasses at room temperature, it gave a median 0.8 of the measured value, and 0.65 to 1.1 for eight in ten. About a quarter of those were measured as diffusivities, which we multiplied by our own heat capacities. For 19 oxide and nitride films the median was 0.8 too, but that range was 0.5 to 1.6, and it predicted the changes between one laboratory's films no better than assuming none. In–Zn and In–Ga–Zn oxides read 0.45 to 0.75, and no oxide of Hf or Zr could be checked. Other temperatures are nearly unchecked, and the cold values can be much lower still, as Si₃N₄'s was at 100 K.", "at_300_k_w_per_m_k": 0.692, "along_x_y_and_z_at_300_k_w_per_m_k": [0.654, 0.71, 0.71], "by_temperature_w_per_m_k": {"100 K": 0.332, "150 K": 0.465, "200 K": 0.565, "250 K": 0.638, "300 K": 0.692, "400 K": 0.761, "500 K": 0.802, "600 K": 0.827}}, "dielectric_response": {"method": "Perturbation theory in r²SCAN+rVV10 by our DFT code, on a shifted 2×2×2 mesh, with the ions' part from the harmonic modes at Γ. One soft mode can dominate that part in a cell.", "known_error": "These weren't themselves checked against measurements. In 356 oxide cells both constants were a median 2% above those of a method in VASP, whose static constant erred by about 25% against measured oxides. That one was 1.6 to 1.8 times too high for five of nine films with much La or Zr, and only 0.4 to 0.6 of the four highest measured constants, those of Nb₂O₅, SrTa₂O₆, LaLuO₃ and a bismuth borate.", "electronic_dielectric_constant": 3.57, "static_dielectric_constant": 12.3, "mean_born_charges_e": {"Hf": 4.69, "Mg": 2.18, "O": -2.17, "Si": 3.45}}, "run_times": ["r²SCAN+rVV10 relaxation, perturbation theory with a field and Allen–Feldman sums in our DFT code (98 atoms): 550 s on 16 vCPUs (AMD EPYC)."]}